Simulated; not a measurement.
{"formula": "Hg3Se2S", "space_group": "Cc", "property": "Seebeck coefficient against doping and temperature", "of": {"carriers": "electrons"}, "method": {"name": "Boltzmann equation at a constant relaxation time, on HSE06's bands with spin–orbit coupling, as our own script fitted them to its levels and r²SCAN's", "program": "The DFT code and BoltzTraP2 26.3.1", "known_error": "In our tests on five undoped semimetals at 300 K, it had the wrong sign in two, and missed the measured coefficients by 8 to 79 μV/K, while it gave another, Fe₂VAl, a false gap of about 1 eV. In later tests with the DFT code on ScAs and WSi₂, whose bands overlap by over 1 eV, it had the right signs, and missed their small coefficients by up to 7 μV/K. In our tests on 16 doped crystals with gaps under 1 eV in r²SCAN, it missed 66 measured coefficients by 20 μV/K in the median, and nine in ten by under 70."}, "notes": ["BoltzTraP2 interpolated the bands from 402 k-points that symmetry leaves distinct, and misses further points near the edges by about 3 meV.", "The undoped values hang on the gap, and the coefficient above all on the assumption that electrons and holes have the same relaxation time.", "Each mass is that of one parabolic band with as many electrons and the same conductivity or Seebeck coefficient. Those are of the electrons alone, and count the undoped crystal's own among them.", "The values without an axis are for grains of all orientations side by side. In so low a symmetry the axes are the conductivity's principal ones, which are found anew at each doping and temperature.", "While one sign of carrier conducts, the coefficient depends on how the relaxation time changes with energy, and not on its length. The second set of values has scattering in proportion to the density of states, which in doped crystals missed measurements by more, nearly always falling short, and sometimes had the wrong sign.", "Doping only moves the Fermi level in the static crystal's bands, which is crude at 10²¹ per cm³. Phonon drag and polarons are left out, and whether the crystal can be so doped or so heated isn't calculated."], "caution": "Some of these results are doubtful; see the notes after them.", "structure": {"cell": {"a": 7.42, "b": 12.857, "c": 7.419, "beta": 109.44}, "sites": [["Hg", "4a", 0, 0.0778, 0], ["Hg", "4a", 0.0017, 0.2431, 0.5148], ["Hg", "4a", 0.0131, 0.4165, 0.0179], ["Se", "4a", 0.3795, 0.0848, 0.1369], ["Se", "4a", 0.3805, 0.2529, 0.6354], ["S", "4a", 0.3791, 0.4192, 0.1351]], "relaxed_in": "r²SCAN+rVV10", "starting_structure": "a calculated one from the Alexandria database"}, "values": {"net_doping_per_cm3": [1e+18, 1e+19, 1e+20, 1e+21], "seebeck_coefficient_microvolt_per_K": {"300 K": [-78, -36, null, null], "600 K": [-67, -70, null, null], "900 K": [-57, -82, null, null]}, "seebeck_coefficient_with_scattering_by_density_of_states_microvolt_per_K": {"300 K": [-37, 2, null, null], "600 K": [-34, -3, null, null], "900 K": [-29, -13, null, null]}, "seebeck_coefficient_by_axis_microvolt_per_K": {"best conducting": {"300 K": [-75, -35, null, null], "600 K": [-64, -69, null, null], "900 K": [-56, -80, null, null]}, "second": {"300 K": [-81, -35, null, null], "600 K": [-69, -70, null, null], "900 K": [-58, -81, null, null]}, "third": {"300 K": [-79, -37, null, null], "600 K": [-69, -72, null, null], "900 K": [-59, -83, null, null]}}, "conductivity_over_relaxation_time_1e18_per_ohm_m_s": {"300 K": [0.76, 3.3, null, null], "600 K": [1.5, 3.2, null, null], "900 K": [2.7, 3.6, null, null]}, "conductivity_over_relaxation_time_by_axis_1e18_per_ohm_m_s": {"best conducting": {"300 K": [0.81, 3.4, null, null], "600 K": [1.6, 3.3, null, null], "900 K": [2.8, 3.7, null, null]}, "second": {"300 K": [0.74, 3.3, null, null], "600 K": [1.5, 3.2, null, null], "900 K": [2.7, 3.6, null, null]}, "third": {"300 K": [0.72, 3.2, null, null], "600 K": [1.5, 3.1, null, null], "900 K": [2.6, 3.5, null, null]}}, "undoped_seebeck_coefficient_microvolt_per_K": {"300 K": -72, "600 K": -59, "900 K": -52}, "undoped_seebeck_coefficient_with_scattering_by_density_of_states_microvolt_per_K": {"300 K": -58, "600 K": -40, "900 K": -31}, "undoped_seebeck_coefficient_by_axis_microvolt_per_K": {"best conducting": {"300 K": -65, "600 K": -56, "900 K": -51}, "second": {"300 K": -77, "600 K": -62, "900 K": -53}, "third": {"300 K": -74, "600 K": -61, "900 K": -54}}, "undoped_conductivity_over_relaxation_time_1e18_per_ohm_m_s": {"300 K": 0.53, "600 K": 1.4, "900 K": 2.6}, "undoped_conductivity_over_relaxation_time_by_axis_1e18_per_ohm_m_s": {"best conducting": {"300 K": 0.58, "600 K": 1.5, "900 K": 2.7}, "second": {"300 K": 0.51, "600 K": 1.4, "900 K": 2.6}, "third": {"300 K": 0.5, "600 K": 1.4, "900 K": 2.5}}, "undoped_carriers_of_each_sign_per_cm3": {"300 K": 7.8e+17, "600 K": 3e+18, "900 K": 7.1e+18}, "fermi_level_above_the_conduction_band_bottom_eV": {"300 K": [0.11, 0.31, null, null], "600 K": [0.16, 0.3, null, null], "900 K": [0.23, 0.3, null, null]}, "conductivity_mass_in_electron_masses": {"300 K": [0.048, 0.086, null, null], "600 K": [0.066, 0.09, null, null], "900 K": [0.088, 0.1, null, null]}, "seebeck_mass_in_electron_masses": {"300 K": [0.036, 0.055, null, null], "600 K": [0.045, 0.058, null, null], "900 K": [0.058, 0.066, null, null]}, "highest_power_factor_over_relaxation_time_1e10_W_per_m_K2_s": {"300 K": 0.5, "600 K": 1.8, "900 K": 3.6}, "doping_at_that_power_factor_per_cm3": {"300 K": 2e+18, "600 K": 3e+19, "900 K": 4e+19}, "seebeck_coefficient_at_that_power_factor_microvolt_per_K": {"300 K": -72, "600 K": -50, "900 K": -70}, "gap_of_these_bands_eV": 0.0}, "ground_state": {"method": "r²SCAN+rVV10", "program": "dft", "energy_above_hull_meV_per_atom": 32, "magnetic_order": "none"}, "notes_on_the_results": {"notes": ["The bands are r²SCAN's, corrected by a fit to HSE06's own levels at 62 k-points. Near the edges the fit misses a point that is left out of it by about 20 meV, on average.", "The bands have next to no gap or overlap, against next to no gap or overlap in r²SCAN with spin–orbit coupling. A narrow gap or an overlap can change much with the method, and these results with it. HSE06 was made self-consistent on a thin k-mesh, which can widen a narrow gap by about 0.05 eV.", "Within 0.3 eV of their bottom, the conduction bands have minima at Γ (one valley). Near the valence band's top the fit misses one of HSE06's own levels by 49 meV.", "If the real crystal has a gap, even HSE06 may leave it too narrow or closed, since the structure was relaxed without one, which can move the bonds that set it.", "The undoped crystal's own electrons and holes change the coefficient by 10 μV/K or more up to 10¹⁸ per cm³ at 300 K, up to 10¹⁸ at 600 K and up to 10¹⁹ at 900 K, and the second set's often at heavier doping and lower temperature too. Those values hang on the gap, and on giving electrons and holes the same relaxation time.", "A null Seebeck coefficient at one doping is where the Fermi level would lie over 0.5 eV beyond the gap, which wasn't calculated.", "The highest power factor is sought among the dopings of 10¹⁷ to 10²¹ per cm³ that give the coefficient the carriers' own sign, and leave the Fermi level within 0.5 eV of the gap. At 600 and 900 K it is still rising at one of those limits. At 300, 600 and 900 K its coefficient is under 100 μV/K in size, so the carriers' own conduction of heat would leave a poor thermoelectric.", "The remaining notes are on the crystal's structure and ground state.", "The ground state's bands, in r²SCAN+rVV10, touch or overlap only slightly, and that functional can close a real gap."]}, "run_times": {"this_property": ["r²SCAN single point (12 atoms, 3×3×3 k-mesh): 15 s on 4 vCPUs (AMD EPYC).", "r²SCAN single point (12 atoms, 288 k-points): 30 s on 16 vCPUs (AMD EPYC).", "r²SCAN single point with band energies, 2 runs (12 atoms, 135 k-points): 19 s (bands at 5 k-points) and 37 s (bands at 211 k-points) on 16 vCPUs (AMD EPYC).", "r²SCAN+SOC single point with band energies, 9 runs (12 atoms, 180 k-points): from 72 s (bands at 8 k-points) to 2.4 min (bands at 75 k-points) on 16 vCPUs (AMD EPYC), summing to 14 min.", "Gaussian-process model of a hybrid's correction to the bands, 5 runs: 2 to 4 s each on 4 vCPUs (AMD EPYC), summing to 17 s.", "HSE06+SOC single point with band energies, 9 runs (12 atoms, 18 k-points, bands at 6 k-points, light settings): 1.7 to 2.1 min each on 32 vCPUs (AMD EPYC), summing to 17 min.", "BoltzTraP2, band interpolation and Boltzmann transport (12 atoms, 12 bands, 402 irreducible k-points): 32 s on 4 vCPUs (AMD EPYC).", "BoltzTraP2, band interpolation and search for valleys (12 atoms, 12 bands, 402 irreducible k-points): 26 s on 4 vCPUs (AMD EPYC).", "Together these used 13 vCPU-hours."]}}